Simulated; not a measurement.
{"formula": "Mg4Rh", "space_group": "I4/m", "property": "electric field gradients and quadrupole couplings", "method": {"name": "r²SCAN", "program": "dft", "known_error": "In our tests on 74 crystals, 83 quadrupole couplings of various elements lay typically 10% from the measured ones, and within 25% four times in five, though small ones can be far off."}, "notes": ["The gradients are for atoms at rest. Vzz is the tensor's principal value of largest size. A coupling is the size of eQVzz/h, for the isotope's tabulated quadrupole moment Q (Stone, IAEA, INDC(NDS)-0833, 2021)."], "caution": "Some of these results are doubtful; see the notes after them.", "structure": {"cell": {"a": 7.704, "c": 3.191}, "sites": [["Mg", "8h", 0.2319, 0.4215, 0], ["Rh", "2a", 0, 0, 0]], "relaxed_in": "r²SCAN", "starting_structure": "a calculated one from the Alexandria database"}, "values": {"sites": {"Mg": {"Vzz_1e21_V_per_m2": 1.24, "asymmetry": 0.29, "Vzz_axis": "at right angles to c", "isotope": "25Mg", "quadrupole_coupling_size_MHz": 5.98, "highest_NQR_line_MHz": 1.76}, "Rh": {"Vzz_1e21_V_per_m2": -1.53, "asymmetry": 0.0}}}, "ground_state": {"method": "r²SCAN", "program": "dft", "energy_above_hull_meV_per_atom": 9, "magnetic_order": "none"}, "notes_on_the_results": {"notes": ["At Rh, a coarser mesh of k-points may change the gradient by up to a quarter, or by 0.04 × 10²¹ V/m² where it is small."]}, "run_times": {"this_property": ["r²SCAN single point with electric field gradients (5 atoms, 4,320 k-points): 9 s on 16 vCPUs (AMD EPYC).", "r²SCAN single point with electric field gradients (5 atoms, 2,187 k-points): 15 s on 4 vCPUs (AMD EPYC).", "Together these used 3.4 vCPU-minutes."]}}